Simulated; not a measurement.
{"conductor": "MoP (WC type)", "space_group": "P-6m2 (187)", "shape": "a free-standing (0001) film with both faces ending in Mo", "atoms_in_the_bare_cut's_repeat": "Mo5P4", "nominal_thickness_nm_at_r²SCAN's_lattice": 1.43, "series": ["The (0001) films of MoP (WC type) with both faces ending in Mo"], "about": "The ballistic conductance counts the channels that are open along the current, with the atoms at rest. It's the most that this perfect periodic structure could pass, with ideal contacts, and isn't a resistivity: a real line conducts far less once it's longer than a mean free path, and roughness can scatter its surface's states most.", "method": "Plane-wave PAW DFT in VASP, in r²SCAN, PBEsol, RPBE and PBEsol+SOC, at 450 eV, with the datasets P and Mo_pv, about 15 Å of vacuum and no dipole correction. The structure is r²SCAN's, and in PBEsol and RPBE it's scaled evenly to that method's own bulk volume, without being relaxed again. PBEsol+SOC adds spin–orbit coupling to PBEsol's converged potential, without further self-consistency. The self-consistent run, which gives the work function, has a Gaussian smearing of 0.06 eV, and k-points that span 60 Å or more. In its fixed potential we took the bands and their slopes at 788 k-points in r²SCAN, on a mesh that is 3 times as fine near the Fermi level. Our own script then continued each level linearly across its cell of that mesh, found the chemical potential at 300 K, and averaged the number of open channels over the electrons' energies. The bulk's values are calculated likewise, along the same direction. The nominal thickness is that of a layer that holds the conductor's atoms at the bulk's mean volume for an atom. The excess energy is at 0 K, over as much of the bulk crystal as its atoms make, with the rest as Mo metal. That is a lower bound, as the conductor may form a richer compound before it can stand beside that element. 1 fΩ m² is 10⁻¹⁵ Ω m², and one quantum is 77.5 µS.", "structure_found_by": "It's a flat cut through the crystal. It keeps r²SCAN's bulk lattice along its plane, in the shortest repeat. PBEsol relaxed all its atoms, both as cut and from a shaken start with no symmetry. The shaken one ended no lower, to within 5 meV, so r²SCAN then relaxed the other. Longer repeats and other packings weren't searched, so it needn't be the lowest form, and a real film might reconstruct or break up. r²SCAN's relaxation has 0.1 eV of smearing, and k-points that span 40 Å or more. With those it also tried a start with parallel moments and one with mixed signs. No moment of 0.1 μB stayed that lowers the cell by 3 meV, so the final runs start with no spin.", "tests": "Our sums gave free electrons' exact conductance within 1% in one, two and three dimensions, but they can miscount at a node or a small gap, usually upwards, unless the mesh there is very fine. Several metals' bulk conductances are within about 1% of those that a second code, our DFT code, gave by another method, and CoSi's and CuAl2's within 3%. A finer mesh moved most tested bulks' by at most about 1%. In seven films, of Cu, Ru, Mo, NiAl, MoP, CoSi and NbAs, a cutoff of 600 eV, 5 Å more vacuum, denser k-points or a finer mesh for the bands moved r²SCAN's conductance by at most 1.1%, its excess energy by 0.4% and its work function by 0.03 eV (0.7%). ", "lab_check": "The conductance hasn't been checked against measurements. The work functions missed our check, on 24 clean faces of ten elements, in films of 1.5 nm or more, against Derry, Kern and Worth's recommended values (as arXiv:1902.07811 quotes them). On average r²SCAN's were 0.28 eV (5.9%) off, PBEsol's 0.20 eV (4.2%) and RPBE's 0.41 eV (8.7%), mostly too low, where our mark was 5%. Their changes between faces were 38 to 43% off, against a mark of 35%, though about 89% had the right sign.", "results": {"r²SCAN": {"ballistic_conductance_along": {"[11-20]": {"in_quanta_of_2e2_over_h_per_nm_of_width": 9.19, "per_area_of_the_cross_section_per_fOhm_m2": 0.497, "the_bulk's_per_fOhm_m2": 0.6, "over_the_bulk's": 0.83, "quanta_with_the_chemical_potential_shifted_by_eV": {"-0.2": 12.8, "-0.1": 10.9, "+0.1": 9.14, "+0.2": 10.2}, "conductivity_over_the_bulk's_if_all_states_had_one_lifetime": 0.506}, "[1-100]": {"in_quanta_of_2e2_over_h_per_nm_of_width": 9.27, "per_area_of_the_cross_section_per_fOhm_m2": 0.502, "the_bulk's_per_fOhm_m2": 0.593, "over_the_bulk's": 0.846, "quanta_with_the_chemical_potential_shifted_by_eV": {"-0.2": 13.0, "-0.1": 10.9, "+0.1": 9.24, "+0.2": 10.3}, "conductivity_over_the_bulk's_if_all_states_had_one_lifetime": 0.506}}, "density_of_states_at_the_chemical_potential_per_eV_and_atom_of_the_conductor": 0.496, "the_bulk's_density_of_states": 0.369, "work_function_eV": 4.13, "excess_energy_eV_per_atom": 0.417, "excess_energy_per_nominal_surface_J_m2": 3.32}, "PBEsol": {"lengths_scaled_by": 0.993, "ballistic_conductance_along": {"[11-20]": {"in_quanta_of_2e2_over_h_per_nm_of_width": 11.0, "per_area_of_the_cross_section_per_fOhm_m2": 0.602, "the_bulk's_per_fOhm_m2": 0.628, "over_the_bulk's": 0.959, "quanta_with_the_chemical_potential_shifted_by_eV": {"-0.2": 13.8, "-0.1": 12.4, "+0.1": 10.6, "+0.2": 11.0}, "conductivity_over_the_bulk's_if_all_states_had_one_lifetime": 0.571}, "[1-100]": {"in_quanta_of_2e2_over_h_per_nm_of_width": 11.1, "per_area_of_the_cross_section_per_fOhm_m2": 0.605, "the_bulk's_per_fOhm_m2": 0.62, "over_the_bulk's": 0.976, "quanta_with_the_chemical_potential_shifted_by_eV": {"-0.2": 14.0, "-0.1": 12.4, "+0.1": 10.7, "+0.2": 11.1}, "conductivity_over_the_bulk's_if_all_states_had_one_lifetime": 0.571}}, "density_of_states_at_the_chemical_potential_per_eV_and_atom_of_the_conductor": 0.625, "the_bulk's_density_of_states": 0.384, "work_function_eV": 4.17, "excess_energy_eV_per_atom": 0.432, "excess_energy_per_nominal_surface_J_m2": 3.49}, "RPBE": {"lengths_scaled_by": 1.0061, "ballistic_conductance_along": {"[11-20]": {"in_quanta_of_2e2_over_h_per_nm_of_width": 10.6, "per_area_of_the_cross_section_per_fOhm_m2": 0.57, "the_bulk's_per_fOhm_m2": 0.604, "over_the_bulk's": 0.944, "quanta_with_the_chemical_potential_shifted_by_eV": {"-0.2": 13.6, "-0.1": 12.1, "+0.1": 10.1, "+0.2": 10.9}, "conductivity_over_the_bulk's_if_all_states_had_one_lifetime": 0.568}, "[1-100]": {"in_quanta_of_2e2_over_h_per_nm_of_width": 10.7, "per_area_of_the_cross_section_per_fOhm_m2": 0.574, "the_bulk's_per_fOhm_m2": 0.597, "over_the_bulk's": 0.962, "quanta_with_the_chemical_potential_shifted_by_eV": {"-0.2": 13.9, "-0.1": 12.1, "+0.1": 10.2, "+0.2": 11.0}, "conductivity_over_the_bulk's_if_all_states_had_one_lifetime": 0.568}}, "density_of_states_at_the_chemical_potential_per_eV_and_atom_of_the_conductor": 0.63, "the_bulk's_density_of_states": 0.408, "work_function_eV": 3.92, "excess_energy_eV_per_atom": 0.372, "excess_energy_per_nominal_surface_J_m2": 2.92}, "PBEsol+SOC": {"lengths_scaled_by": 0.993, "ballistic_conductance_along": {"[11-20]": {"in_quanta_of_2e2_over_h_per_nm_of_width": 10.6, "per_area_of_the_cross_section_per_fOhm_m2": 0.58, "the_bulk's_per_fOhm_m2": 0.627, "over_the_bulk's": 0.925, "quanta_with_the_chemical_potential_shifted_by_eV": {"-0.2": 13.6, "-0.1": 12.4, "+0.1": 10.5, "+0.2": 11.0}, "conductivity_over_the_bulk's_if_all_states_had_one_lifetime": 0.533}, "[1-100]": {"in_quanta_of_2e2_over_h_per_nm_of_width": 10.7, "per_area_of_the_cross_section_per_fOhm_m2": 0.583, "the_bulk's_per_fOhm_m2": 0.619, "over_the_bulk's": 0.941, "quanta_with_the_chemical_potential_shifted_by_eV": {"-0.2": 13.8, "-0.1": 12.4, "+0.1": 10.6, "+0.2": 11.0}, "conductivity_over_the_bulk's_if_all_states_had_one_lifetime": 0.533}}, "density_of_states_at_the_chemical_potential_per_eV_and_atom_of_the_conductor": 0.591, "the_bulk's_density_of_states": 0.385}}, "agreement_on_the_conductance_per_area": {"[11-20]": {"range_across_methods_as_percent_of_their_mean": 19, "it_is": "below the bulk's in every method"}, "[1-100]": {"range_across_methods_as_percent_of_their_mean": 18, "it_is": "within 3% of the bulk's in at least one method"}}, "inside_the_film": {"about": "In r²SCAN. The shares of the conductance along [11-20] weigh each state by its projections on the atoms' spheres, which favour d orbitals.", "layers": 9, "spacings_of_the_top_layers_in_the_bulk_and_here_A": [[1.59, 1.395], [1.59, 1.687], [1.59, 1.578]], "percent_of_the_conductance_by_layer_from_the_top": [["Mo", 19.5], ["P", 0.8], ["Mo", 19.9], ["P", 1.1], ["Mo", 17.2], ["P", 1.1], ["Mo", 19.9], ["P", 0.8], ["Mo", 19.5]]}, "structure_in_r²SCAN": {"repeat_A": [[3.2359, 0.0, 0.0], [1.618, 2.8024, 0.0]], "currents'_directions": {"[11-20]": [1.0, 0.0, 0.0], "[1-100]": [0.0, -1.0, 0.0]}, "atoms_A": [["Mo", 0.0, 0.0, 7.575], ["P", 1.618, 0.934, 8.97], ["Mo", 0.0, 0.0, 10.658], ["P", 1.618, 0.934, 12.236], ["Mo", 0.0, 0.0, 13.85], ["P", 1.618, 0.934, 15.464], ["Mo", 0.0, 0.0, 17.042], ["P", 1.618, 0.934, 18.73], ["Mo", 0.0, 0.0, 20.125]]}, "run_times": ["r²SCAN relaxation of a bulk crystal, in VASP, 4 runs (1 to 2 atoms): 13 to 80 s each on 16 vCPUs (AMD EPYC).", "r²SCAN bands of a bulk crystal, in VASP (2 atoms): 307 s on 16 vCPUs (AMD EPYC).", "PBEsol relaxation of a bulk crystal, in VASP, 4 runs (1 to 2 atoms): 6 to 25 s each on 16 vCPUs (AMD EPYC).", "PBEsol bands of a bulk crystal, in VASP (2 atoms): 85 s on 16 vCPUs (Intel Xeon).", "RPBE relaxation of a bulk crystal, in VASP, 4 runs (1 to 2 atoms): 9 to 28 s each on 16 vCPUs (AMD EPYC).", "RPBE bands of a bulk crystal, in VASP (2 atoms): 112 s on 16 vCPUs (AMD EPYC).", "PBEsol bands with spin–orbit coupling of a bulk crystal, in VASP (2 atoms): 344 s on 16 vCPUs (AMD EPYC).", "PBEsol relaxation of a film, in VASP, 2 runs (9 atoms): 101 to 430 s each on 16 vCPUs (AMD EPYC).", "r²SCAN relaxation of a film, in VASP (9 atoms): 382 s on 16 vCPUs (AMD EPYC).", "r²SCAN single point of a film, in VASP, 2 runs (9 atoms): 374 to 610 s each on 16 vCPUs (AMD EPYC, Intel Xeon).", "r²SCAN bands of a film, in VASP (9 atoms): 2,631 s on 16 vCPUs (AMD EPYC).", "r²SCAN single point of a bulk crystal, in VASP, 2 runs (1 to 2 atoms): 17 to 59 s each on 16 vCPUs (AMD EPYC, Intel Xeon).", "PBEsol bands of a film, in VASP (9 atoms): 1,147 s on 16 vCPUs (Intel Xeon).", "PBEsol single point of a bulk crystal, in VASP, 2 runs (1 to 2 atoms): 12 to 16 s each on 16 vCPUs (AMD EPYC, Intel Xeon).", "RPBE bands of a film, in VASP (9 atoms): 1,067 s on 16 vCPUs (AMD EPYC).", "RPBE single point of a bulk crystal, in VASP, 2 runs (1 to 2 atoms): 9 to 16 s each on 16 vCPUs (AMD EPYC).", "PBEsol bands with spin–orbit coupling of a film, in VASP (9 atoms): 4,550 s on 16 vCPUs (AMD EPYC)."]}